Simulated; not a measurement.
{"material": "amorphous SiO₂/largely crystalline HfO₂ with an oxide layer of 50% Ba and 50% Y", "family": "dipole layers between amorphous silica and largely crystalline hafnia", "design": {"dopant": "Y", "codopant": "Ba", "share": 50}, "added_cations_1e14_per_cm2": {"Ba": 3.63, "Y": 3.63}, "method": "Learned potentials made this structure. NEP89 quenched the two films, and PET-MAD relaxed them, and then, with every mass set to 25 u, melted the middle of the stack at 5000 K, held it at 3200 K for 4.5 ps, cooled it to 1400 K in 9 ps and then to 100 K, and relaxed it. r²SCAN at 500 eV (PAW, Γ point, dipole correction) then relaxed it for up to 12 steps, towards 0.12 eV/Å. Atoms tagged 0 stayed where the potentials put them, and those tagged 2 moved as one body. The undoped stacks' and crystalline oxides' values were calculated beforehand in the DFT code, with the same PAW files. A threshold shift is the vacuum step of a blank, which is the same stack with a layer of HfO₂, less this stack's.", "check_against_measurements": "This method missed its check: for six elements, differences between mean shifts were 0.32 V off, where 0.25 was allowed and predicting no change gives 0.44. That supports a large change's direction, and not its size. The other quantities are unchecked. No measured shift was compared for Ba. Measured with Y alone, in other stacks: −0.14 V for 0.1 nm of its oxide, and −0.22 V for 0.7 nm (Zheng et al., IEEE Transactions on Electron Devices, 2022).", "limits": "There is no silicon channel, gate metal or fixed charge, and the layer was put at the interface by hand. The potentials have no explicit long-range electrostatics. PET-MAD's energies favour large dipoles more than r²SCAN's do, so it probably exaggerates differences between layers. The slab's free faces can set its gap. The melt's height is fixed by an assumed volume for each oxide, which the added thickness mostly repeats.", "note": "This is one small glass. Its step scatters from glass to glass by 0.6 to 1.2 V, depending on the layer, so only the mean of many is a prediction. A state's shares are as the DFT code divides it among the atoms, and another division would give other shares.", "zero_of_the_shifts": "The blank only adds HfO₂ to HfO₂, which should shift nothing, yet its vacuum step lies 0.26 ± 0.05 V from that of the stack with no layer, for an unknown cause. So the zero of these shifts is unsure by about that much, and those from the blank were mostly more negative than the measured ones.", "threshold_shift_of_all_cells_V": {"mean": -1.091, "standard_error": 0.063, "cells": 128, "mean_from_the_stack_with_no_layer": -0.827}, "r2SCAN": {"vacuum_step_hafnia_less_silica_eV": -0.491, "slab_gap_eV": 4.154, "highest_filled_state_shares": {"Si": 0.0, "O": 0.95, "Hf": 0.04, "Ba": 0.0, "Y": 0.0}, "lowest_empty_state_shares": {"Si": 0.09, "O": 0.62, "Hf": 0.08, "Ba": 0.12, "Y": 0.09}, "threshold_shift_V": -1.441, "largest_force_left_eV_per_angstrom": 0.183, "dopants": {"Ba": {"effective_coordination_number": 5.78, "oxygen_bond_angstrom": 2.685, "share_of_its_oxygens_on_Si": 0.18, "share_of_its_oxygens_on_Hf": 0.68}, "Y": {"effective_coordination_number": 4.38, "oxygen_bond_angstrom": 2.195, "share_of_its_oxygens_on_Si": 0.21, "share_of_its_oxygens_on_Hf": 0.57}}, "Si_O_Si_bridges": 46, "oxygens_on_one_Si": 4, "O_O_bonds": 0}, "structure_from_the_learned_potentials": {"cell_angstrom": [10.5, 10.5, 29.0], "elements": "Si O O O O Si Si O O O Si O Si O O Si Si O Si Si O O O O O O O Si O O Si O O O O O O O Si O Si Si O O Si O Si O O O O Si O O O O Si O O O Si O O Si O O Si O O Si Si Si O Hf Hf O O O O O O O O Hf O Hf O O O O O Hf O Hf O Hf O O O O O Hf Hf O O Hf Hf O O O O O Hf Hf O O O O Hf Hf O O O O Hf Hf O O O O Hf Hf O O Hf Hf O Hf Hf O O O Hf O O O O O O Ba Y O Y Ba O O Y Y Ba O Ba O", "tags": "000001011011011100101010101100101100001101100101011011011110000110100100221222121111112221212121122121112212111222111122122112111222222112212211111111111111111111", "positions_angstrom": [[2.89, 8.423, 5.621], [7.888, 6.806, 5.969], [8.286, 2.009, 6.947], [9.665, 8.575, 5.473], [4.387, 8.602, 5.045], [9.089, 2.97, 11.203], [6.776, 9.222, 8.502], [4.2, 3.594, 9.456], [0.616, 5.202, 12.684], [8.072, 8.752, 7.638], [0.356, 9.644, 12.017], [0.305, 5.723, 10.147], [1.938, 3.24, 6.688], [7.081, 10.426, 9.557], [8.718, 6.348, 13.058], [9.246, 5.541, 9.709], [1.843, 8.073, 8.162], [3.144, 2.26, 6.208], [8.512, 7.45, 11.878], [1.388, 6.0, 6.163], [5.911, 2.084, 10.414], [4.971, 0.527, 5.456], [1.872, 9.018, 12.183], [1.742, 9.541, 5.264], [6.481, 5.426, 15.18], [8.966, 5.626, 8.157], [8.423, 6.704, 10.457], [9.651, 5.051, 13.36], [0.643, 9.047, 7.621], [0.4, 2.81, 6.384], [0.608, 1.285, 9.883], [2.182, 4.626, 5.925], [5.514, 6.292, 11.851], [8.999, 3.673, 12.677], [7.006, 9.18, 5.21], [5.868, 2.868, 5.9], [1.496, 6.551, 7.694], [10.315, 5.756, 5.865], [2.775, 8.122, 11.19], [6.197, 8.035, 9.551], [8.16, 8.385, 6.044], [6.868, 0.867, 10.892], [8.288, 1.601, 11.176], [10.125, 0.452, 5.993], [8.85, 5.644, 6.534], [2.22, 1.614, 9.872], [0.329, 9.528, 6.083], [2.209, 8.292, 9.688], [4.987, 1.571, 7.959], [8.664, 4.099, 10.153], [2.514, 6.561, 11.568], [9.874, 1.693, 6.965], [0.088, 2.489, 10.863], [4.342, 8.51, 11.353], [2.157, 7.042, 5.185], [7.091, 8.256, 12.074], [5.771, 7.685, 11.102], [2.211, 4.074, 10.92], [9.8, 8.394, 11.928], [5.635, 9.435, 7.375], [4.702, 1.822, 6.367], [6.578, 3.609, 8.261], [3.113, 8.473, 7.238], [1.411, 5.408, 11.299], [0.324, 10.371, 10.565], [1.97, 3.516, 8.273], [2.668, 3.183, 9.67], [10.328, 1.296, 8.45], [8.047, 4.34, 6.07], [5.462, 2.714, 9.02], [7.188, 3.207, 6.792], [5.518, 9.542, 5.762], [3.492, 2.076, 22.127], [10.491, 0.606, 23.52], [1.6, 7.508, 18.415], [6.987, 2.076, 22.131], [5.237, 4.563, 23.897], [5.242, 7.005, 23.948], [0.06, 6.354, 19.304], [5.243, 9.813, 23.893], [8.588, 0.509, 19.229], [3.736, 3.548, 18.078], [8.736, 8.641, 20.328], [3.485, 9.894, 19.751], [1.742, 0.196, 16.084], [0.066, 4.41, 19.719], [10.488, 4.604, 21.94], [10.486, 7.327, 22.134], [10.497, 9.855, 21.936], [6.834, 3.067, 18.192], [1.744, 9.81, 23.891], [3.682, 4.596, 19.846], [3.489, 4.605, 21.941], [5.125, 1.968, 18.594], [10.49, 2.079, 22.134], [6.98, 4.34, 19.768], [10.441, 8.814, 18.201], [3.49, 7.325, 22.137], [8.738, 4.564, 23.895], [8.828, 3.523, 20.294], [6.994, 7.323, 22.128], [1.506, 1.679, 17.488], [8.822, 7.417, 18.476], [5.214, 3.208, 20.301], [1.744, 1.752, 23.943], [3.492, 0.606, 23.518], [2.362, 4.762, 16.748], [8.736, 7.008, 23.955], [7.115, 8.44, 18.343], [5.141, 0.653, 20.093], [7.869, 2.708, 15.711], [3.496, 9.85, 21.936], [6.99, 5.857, 23.524], [8.738, 3.194, 22.422], [6.315, 0.452, 17.872], [2.038, 2.962, 15.942], [1.781, 8.681, 20.265], [3.688, 5.306, 15.387], [6.989, 0.608, 23.522], [8.739, 8.443, 22.419], [5.098, 8.679, 20.226], [1.737, 4.56, 23.896], [8.744, 9.816, 23.888], [5.41, 5.638, 19.685], [8.072, 1.23, 17.034], [1.739, 8.441, 22.419], [3.268, 8.701, 18.038], [8.837, 7.054, 16.572], [8.114, 10.348, 15.594], [5.238, 1.757, 23.95], [5.239, 3.196, 22.422], [5.243, 8.442, 22.421], [1.734, 7.002, 23.949], [6.99, 9.853, 21.939], [10.485, 5.856, 23.525], [6.848, 9.866, 19.696], [1.355, 0.745, 19.383], [1.74, 3.194, 22.42], [3.487, 5.855, 23.527], [0.695, 3.782, 17.955], [8.738, 1.756, 23.949], [6.991, 4.601, 21.94], [10.286, 10.104, 19.796], [1.82, 3.671, 20.356], [3.523, 0.827, 18.025], [8.012, 5.546, 18.566], [2.828, 5.904, 18.627], [9.834, 4.761, 14.893], [5.139, 0.785, 15.095], [5.265, 6.979, 17.575], [6.484, 9.888, 14.23], [4.992, 8.408, 15.002], [4.985, 6.454, 14.077], [10.348, 8.807, 15.442], [6.346, 0.361, 12.296], [10.492, 10.479, 13.288], [3.751, 10.06, 16.191], [8.193, 4.905, 16.326], [5.692, 3.005, 14.288], [10.072, 1.373, 17.092], [10.5, 2.114, 14.532], [1.428, 6.66, 16.627]]}, "structure_after_r2SCAN": {"cell_angstrom": [10.5, 10.5, 29.0], "elements": "Si O O O O Si Si O O O Si O Si O O Si Si O Si Si O O O O O O O Si O O Si O O O O O O O Si O Si Si O O Si O Si O O O O Si O O O O Si O O O Si O O Si O O Si O O Si Si Si O Hf Hf O O O O O O O O Hf O Hf O O O O O Hf O Hf O Hf O O O O O Hf Hf O O Hf Hf O O O O O Hf Hf O O O O Hf Hf O O O O Hf Hf O O O O Hf Hf O O Hf Hf O Hf Hf O O O Hf O O O O O O Ba Y O Y Ba O O Y Y Ba O Ba O", "tags": "000001011011011100101010101100101100001101100101011011011110000110100100221222121111112221212121122121112212111222111122122112111222222112212211111111111111111111", "positions_angstrom": [[2.89, 8.423, 5.621], [7.888, 6.806, 5.969], [8.286, 2.009, 6.947], [9.665, 8.575, 5.473], [4.387, 8.602, 5.045], [9.137, 2.772, 11.078], [6.776, 9.222, 8.502], [4.202, 3.559, 9.466], [0.736, 5.115, 12.764], [8.072, 8.752, 7.638], [0.201, 9.275, 11.731], [0.274, 5.503, 10.182], [1.938, 3.24, 6.688], [7.102, 10.43, 9.518], [8.926, 6.339, 13.118], [9.247, 5.23, 9.659], [1.843, 8.073, 8.162], [3.144, 2.26, 6.208], [8.497, 7.142, 11.752], [1.388, 6.0, 6.163], [5.952, 2.066, 10.407], [4.971, 0.527, 5.456], [1.741, 8.773, 12.135], [1.742, 9.541, 5.264], [6.009, 4.91, 14.734], [8.966, 5.626, 8.157], [8.235, 6.058, 10.595], [9.723, 4.906, 13.308], [0.643, 9.047, 7.621], [0.4, 2.81, 6.384], [0.659, 1.124, 9.842], [2.182, 4.626, 5.925], [5.409, 6.072, 11.522], [9.03, 3.757, 12.354], [7.006, 9.18, 5.21], [5.868, 2.868, 5.9], [1.496, 6.551, 7.694], [10.315, 5.756, 5.865], [2.775, 7.975, 11.179], [6.211, 8.006, 9.497], [8.16, 8.385, 6.044], [6.825, 0.789, 10.893], [8.237, 1.481, 11.321], [10.125, 0.452, 5.993], [8.85, 5.644, 6.534], [2.255, 1.511, 9.772], [0.329, 9.528, 6.083], [2.254, 8.194, 9.677], [4.987, 1.571, 7.959], [8.897, 3.65, 9.756], [2.555, 6.391, 11.515], [9.874, 1.693, 6.965], [0.131, 2.167, 10.984], [4.336, 8.378, 11.368], [2.157, 7.042, 5.185], [7.09, 7.965, 11.986], [5.749, 7.524, 10.991], [2.202, 3.899, 10.948], [9.766, 8.01, 11.26], [5.635, 9.435, 7.375], [4.702, 1.822, 6.367], [6.578, 3.609, 8.261], [3.113, 8.473, 7.238], [1.414, 5.249, 11.31], [0.413, 10.148, 10.379], [1.97, 3.516, 8.273], [2.681, 3.091, 9.639], [10.328, 1.296, 8.45], [8.047, 4.34, 6.07], [5.479, 2.701, 9.028], [7.188, 3.207, 6.792], [5.518, 9.542, 5.762], [2.959, 1.46, 21.641], [9.958, -0.011, 23.034], [1.077, 6.909, 17.987], [6.454, 1.459, 21.645], [4.703, 3.947, 23.41], [4.709, 6.388, 23.461], [-0.471, 5.742, 18.843], [4.71, 9.196, 23.407], [8.085, -0.028, 18.898], [3.128, 2.83, 17.598], [8.233, 8.058, 19.85], [2.922, 9.302, 19.283], [1.222, -0.292, 15.64], [-0.474, 3.803, 19.249], [9.955, 3.987, 21.454], [9.953, 6.71, 21.648], [9.964, 9.238, 21.449], [6.264, 2.486, 17.704], [1.211, 9.193, 23.405], [3.115, 3.937, 19.337], [2.956, 3.988, 21.455], [4.602, 1.316, 18.15], [9.956, 1.462, 21.647], [6.424, 3.748, 19.29], [9.932, 8.229, 17.773], [2.956, 6.708, 21.651], [8.204, 3.947, 23.409], [8.282, 2.927, 19.788], [6.461, 6.706, 21.642], [1.132, 1.158, 17.06], [8.3, 6.841, 18.048], [4.674, 2.591, 19.815], [1.21, 1.135, 23.457], [2.959, -0.011, 23.032], [1.702, 4.268, 16.213], [8.202, 6.391, 23.468], [6.597, 7.851, 17.889], [4.581, 0.04, 19.656], [7.543, 2.227, 15.396], [2.962, 9.233, 21.45], [6.457, 5.24, 23.038], [8.205, 2.577, 21.936], [5.893, -0.12, 17.502], [1.554, 2.41, 15.426], [1.262, 8.03, 19.801], [3.207, 4.767, 14.98], [6.455, -0.009, 23.036], [8.206, 7.827, 21.933], [4.586, 8.064, 19.749], [1.204, 3.943, 23.409], [8.21, 9.2, 23.401], [4.832, 4.996, 19.185], [7.65, 0.772, 16.784], [1.206, 7.824, 21.933], [2.734, 8.088, 17.577], [8.338, 6.53, 16.141], [7.705, 9.909, 15.319], [4.704, 1.14, 23.464], [4.706, 2.579, 21.936], [4.709, 7.825, 21.934], [1.2, 6.385, 23.463], [6.457, 9.236, 21.452], [9.952, 5.239, 23.039], [6.318, 9.254, 19.259], [0.99, 0.068, 18.98], [1.207, 2.577, 21.934], [2.954, 5.238, 23.041], [0.189, 3.254, 17.463], [8.204, 1.14, 23.463], [6.458, 3.984, 21.454], [9.799, 9.545, 19.335], [1.27, 3.025, 19.862], [3.052, 0.167, 17.521], [7.445, 4.979, 18.089], [2.272, 5.259, 18.098], [9.712, 4.321, 14.769], [4.607, 0.185, 14.866], [4.75, 6.389, 17.138], [6.083, 9.455, 13.998], [4.572, 7.849, 14.592], [4.539, 5.959, 13.626], [9.846, 8.326, 15.113], [6.172, 0.113, 12.153], [10.006, 9.917, 12.97], [3.158, 9.372, 15.703], [7.747, 4.409, 15.87], [4.707, 2.578, 14.463], [9.658, 0.806, 16.887], [9.846, 1.566, 14.222], [0.909, 6.204, 16.13]]}, "run_times": ["melt and quench of 2 cells with the learned potential PET-MAD, 64 runs (162 atoms): 2,029 to 4,530 s each on 4 vCPUs (AMD EPYC, Intel Xeon).", "r²SCAN relaxation, 128 runs (162 atoms): 105 to 1,453 s each on 16 vCPUs (AMD EPYC, Intel Xeon).", "HSE06 single point, 4 runs (162 atoms): 361 to 460 s each on 16 vCPUs (AMD EPYC)."]}